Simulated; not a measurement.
{"formula": "LaYC3", "space_group": "I2_13", "property": "optical response and colour of a metal", "method": {"name": "r²SCAN", "program": "dft", "known_error": "In our tests on 21 metals, its reflectance near 633 nm missed the measured one by 4 percentage points in the median, but by 19 to 28 in copper, TiN and AuAl₂, and in an earlier test by 38 in VN."}, "notes": ["The spectrum is that of independent particles, without local fields or spin–orbit coupling. The free electrons' damping isn't calculated, but taken as 0.1 eV. The transitions between bands are smeared by 0.1 eV, and their lifetimes, which would smooth peaks and dips, are left out.", "A reflectance is a flat surface's at normal incidence, and the colour is that of its mirror reflection in daylight. They and ε are means over polarisations. The film is free-standing and has that mean ε, and the sunlight is AM1.5G. The sphere is far smaller than the wavelength, and a value for a range is a mean over photon energy.", "r²SCAN misplaces the f levels of La, so the transitions from or to them are unreliable.", "The lowest plasmon is taken as the first energy at which ε₁ rises through zero with an ε₂ under 2, or under 5 if that zero is sharp. The strongest peak of energy loss can lie far higher. Over 8 eV ε₁ often grazes zero, so the plasmon can be many eV wide, and another zero could have counted. Its energy hasn't been tested against measurement."], "values": {"unscreened_plasma_energy_of_free_electrons_eV": 1.39, "lowest_plasmon_eV": 13.6, "interband_onset_eV": null, "reflectance_percent": {"450 nm": 26, "550 nm": 36, "633 nm": 63, "650 nm": 65}, "permittivity_at_633_nm": {"ε1": -6.5, "ε2": 6.4}, "interband_ε2": {"0.5 eV": 59, "0.75 eV": 50, "1 eV": 41, "1.25 eV": 35, "1.5 eV": 18, "2 eV": 5.9, "3 eV": 4.6, "5 eV": 6.4}, "plasmonic_quality_−ε1/ε2_at_633_nm": 1.0, "colour_CIELAB": {"L*": 71, "a*": 15, "b*": 21, "C*": 26}, "sunlight_absorbed_by_an_opaque_piece_percent": 45, "daylight_through_a_10_nm_film_percent": 59, "absorption_of_a_small_sphere_in_water_um2_per_um3": {"400 to 700 nm": 33, "700 to 1350 nm": 5.9}, "mean_interband_ε2_from_800_to_2500_nm": 40}, "structure": {"cell": {"a": 8.546}, "sites": [["La", "8a", 0.3034, 0.3034, 0.3034], ["Y", "8a", 0.0499, 0.0499, 0.0499], ["C", "12b", 0.2862, 0, 0.25], ["C", "12b", 0.4412, 0, 0.25]], "relaxed_in": "r²SCAN", "starting_structure": "a calculated one from the Materials Project"}, "ground_state": {"method": "r²SCAN", "program": "dft", "energy_above_hull_meV_per_atom": 82, "magnetic_order": "none"}, "notes_on_the_results": {"notes": ["The mean ε₁ first rises through zero at 2.36 eV, but with an ε₂ of 5.2 that is too damped to count as a plasmon. The lowest zero that is sharp, or has little loss, is the plasmon at 13.60 eV.", "Up to 8 eV, the mean ε₂ of the transitions between bands has a local peak of 6.7 at 5.4 eV. It is already over 1 at 0.3 eV, the lowest energy that is looked at, so no onset is given. A clear window, in which it stays under 1 just above the plasmon, is looked for only where the plasmon lies under 5 eV.", "Between 0.5 and 5 eV, a small sphere of it in water absorbs with its most prominent peak at 2.16 eV, where its cross-section for each volume is 53 μm² per μm³ and ε is −3.0 + 4.3i. The sphere's plasmon needs ε₁ near −3.5 and a small ε₂."]}, "run_times": {"this_property": ["r²SCAN single point with independent-particle optics (20 atoms, 6×6×6 k-mesh, 231 bands, k·p interpolation between the k-points): 3.9 min on 4 vCPUs (Intel Xeon)."]}}